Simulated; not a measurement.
{"material": "amorphous SiO₂/largely crystalline HfO₂ with an oxide layer of 75% Ti and 25% Sr", "family": "dipole layers between amorphous silica and largely crystalline hafnia", "design": {"dopant": "Ti", "codopant": "Sr", "share": 25}, "added_cations_1e14_per_cm2": {"Sr": 1.81, "Ti": 5.44}, "method": "Learned potentials made this structure. NEP89 quenched the two films, and PET-MAD relaxed them, and then, with every mass set to 25 u, melted the middle of the stack at 5000 K, held it at 3200 K for 4.5 ps, cooled it to 1400 K in 9 ps and then to 100 K, and relaxed it. r²SCAN at 500 eV (PAW, Γ point, dipole correction) then relaxed it for up to 12 steps, towards 0.12 eV/Å. Atoms tagged 0 stayed where the potentials put them, and those tagged 2 moved as one body. The undoped stacks' and crystalline oxides' values were calculated beforehand in the DFT code, with the same PAW files. A threshold shift is the vacuum step of a blank, which is the same stack with a layer of HfO₂, less this stack's.", "check_against_measurements": "This method missed its check: for six elements, differences between mean shifts were 0.32 V off, where 0.25 was allowed and predicting no change gives 0.44. That supports a large change's direction, and not its size. The other quantities are unchecked. Measured with Sr alone, in other stacks: the most negative of five caps of unknown dose (Kirsch et al., Applied Physics Letters, 2008), whose shifts were 0.25 to 0.6 V in size (Sivasubramani et al., VLSI Symposium 2007). Measured with Ti alone, in other stacks: about +0.25 V for 1 nm of its oxide (Maeng et al., Applied Physics Letters 96, 082905, 2010).", "limits": "There is no silicon channel, gate metal or fixed charge, and the layer was put at the interface by hand. The potentials have no explicit long-range electrostatics. PET-MAD's energies favour large dipoles more than r²SCAN's do, so it probably exaggerates differences between layers. The slab's free faces can set its gap. The melt's height is fixed by an assumed volume for each oxide, which the added thickness mostly repeats.", "note": "This is one small glass. Its step scatters from glass to glass by 0.6 to 1.2 V, depending on the layer, so only the mean of many is a prediction. A state's shares are as the DFT code divides it among the atoms, and another division would give other shares.", "zero_of_the_shifts": "The blank only adds HfO₂ to HfO₂, which should shift nothing, yet its vacuum step lies 0.26 ± 0.05 V from that of the stack with no layer, for an unknown cause. So the zero of these shifts is unsure by about that much, and those from the blank were mostly more negative than the measured ones.", "threshold_shift_of_all_cells_V": {"mean": -0.443, "standard_error": 0.079, "cells": 128, "mean_from_the_stack_with_no_layer": -0.178}, "r2SCAN": {"vacuum_step_hafnia_less_silica_eV": -0.378, "slab_gap_eV": 2.738, "highest_filled_state_shares": {"O": 0.95, "Si": 0.0, "Hf": 0.05, "Ti": 0.0, "Sr": 0.0}, "lowest_empty_state_shares": {"O": 0.2, "Si": 0.01, "Hf": 0.01, "Ti": 0.79, "Sr": 0.0}, "threshold_shift_V": -1.05, "largest_force_left_eV_per_angstrom": 0.111, "dopants": {"Sr": {"effective_coordination_number": 5.32, "oxygen_bond_angstrom": 2.533, "share_of_its_oxygens_on_Si": 0.46, "share_of_its_oxygens_on_Hf": 0.46}, "Ti": {"effective_coordination_number": 4.54, "oxygen_bond_angstrom": 1.884, "share_of_its_oxygens_on_Si": 0.45, "share_of_its_oxygens_on_Hf": 0.41}}, "Si_O_Si_bridges": 39, "oxygens_on_one_Si": 18, "O_O_bonds": 0}, "structure_from_the_learned_potentials": {"cell_angstrom": [10.5, 10.5, 29.0], "elements": "O Si Si Si O O O Si O O O Si Si O Si O Si Si Si O Si O O Si O O O Si Si O O O O O Si O O Si O O Si O O O O Si O O Si O O O O Si O Si O O O Si Si O O Si O O O O O O O O O O O O O O O Hf O O O Hf O O O Hf O O Hf O Hf O O O O Hf O O O Hf O O Hf O O Hf Hf Hf O O O Hf O Hf O O O O O Hf Hf Hf Hf O O O Hf Hf O O Hf O O O Hf Hf Hf O Hf O O O O Ti O O O O O O O O O Sr Ti Ti Sr O Ti Ti O O O Ti", "tags": "0011110000011011100100011010011000111010011111001101010011111000110111101221211111121212122121112112222112212112212122121212211112221222112122211111111111111111111111", "positions_angstrom": [[3.377, 3.662, 5.86], [4.443, 4.417, 6.844], [7.227, 6.644, 8.994], [2.939, 2.065, 16.845], [8.558, 2.303, 16.916], [7.229, 9.168, 17.722], [4.053, 10.207, 8.309], [3.452, 9.07, 7.306], [10.32, 10.194, 5.674], [0.429, 7.787, 6.957], [9.6, 4.135, 7.172], [4.027, 6.065, 13.37], [3.704, 0.057, 9.852], [0.727, 4.237, 5.216], [5.964, 4.876, 11.323], [6.74, 6.047, 15.656], [1.19, 8.782, 10.958], [1.226, 7.245, 8.306], [0.24, 4.218, 8.29], [2.523, 5.483, 13.403], [5.361, 7.169, 6.788], [0.87, 9.965, 8.129], [9.397, 2.346, 5.183], [8.737, 9.128, 10.301], [0.736, 1.371, 9.908], [4.699, 8.564, 6.402], [6.819, 1.449, 11.414], [9.644, 3.925, 5.585], [10.428, 0.563, 8.804], [1.707, 8.238, 12.364], [9.039, 10.348, 9.283], [4.219, 6.012, 6.721], [7.773, 5.666, 7.816], [6.551, 6.678, 5.796], [0.828, 2.847, 10.602], [4.912, 3.808, 10.74], [10.26, 3.743, 9.749], [0.819, 9.331, 6.629], [1.848, 3.893, 20.081], [2.749, 7.837, 8.144], [1.814, 3.294, 6.063], [8.322, 7.761, 9.519], [3.735, 1.659, 9.84], [3.302, 9.279, 17.985], [4.589, 5.009, 14.504], [10.5, 7.902, 16.705], [6.019, 4.172, 6.452], [0.948, 5.666, 8.402], [6.224, 10.448, 11.604], [4.995, 10.029, 10.673], [9.992, 1.498, 7.55], [10.079, 9.197, 11.279], [1.41, 1.772, 5.653], [3.738, 3.27, 9.785], [2.364, 9.515, 6.178], [7.235, 5.285, 6.306], [5.058, 5.958, 12.136], [2.258, 3.602, 10.39], [0.844, 7.724, 9.797], [6.898, 2.478, 12.7], [5.76, 4.762, 15.633], [4.112, 3.984, 8.369], [5.928, 7.349, 8.316], [10.37, 1.303, 5.969], [6.798, 5.733, 10.248], [0.397, 2.596, 12.116], [1.483, 3.366, 7.661], [7.52, 9.46, 11.343], [4.027, 7.628, 13.856], [7.054, 4.018, 12.191], [3.494, 6.313, 18.473], [8.346, 4.826, 5.19], [10.481, 1.171, 18.352], [3.44, 5.315, 22.0], [10.439, 0.064, 21.996], [8.663, 1.804, 20.05], [6.939, 7.842, 21.809], [3.925, 1.339, 17.958], [2.47, 3.258, 17.834], [3.462, 7.955, 19.62], [5.306, 6.75, 20.218], [1.812, 1.278, 20.031], [1.102, 3.229, 14.733], [10.44, 3.841, 23.385], [8.816, 9.349, 19.641], [8.688, 2.548, 23.756], [7.154, 4.171, 18.676], [1.689, 1.178, 22.279], [1.909, 0.898, 16.49], [5.189, 7.8, 23.765], [3.44, 3.84, 23.382], [5.647, 0.781, 15.698], [5.191, 1.177, 22.279], [9.03, 7.556, 16.129], [1.552, 6.589, 20.141], [10.496, 9.273, 17.618], [3.438, 2.589, 21.796], [8.673, 0.314, 17.948], [5.104, 1.396, 20.247], [1.693, 4.988, 23.816], [3.439, 0.062, 21.993], [8.689, 6.433, 22.296], [1.689, 2.547, 23.75], [1.601, 9.072, 19.839], [2.007, 9.038, 14.136], [8.69, 10.244, 23.813], [10.44, 5.317, 22.004], [7.121, 8.096, 19.643], [10.438, 9.097, 23.392], [1.642, 10.453, 18.354], [0.675, 0.006, 13.88], [5.19, 2.546, 23.751], [10.432, 2.593, 21.798], [1.666, 5.222, 18.482], [5.19, 4.986, 23.815], [10.372, 7.941, 19.729], [10.43, 7.844, 21.81], [8.687, 7.801, 23.771], [5.293, 8.57, 16.292], [6.938, 2.59, 21.797], [4.875, 4.636, 16.949], [8.689, 1.18, 22.282], [6.755, 2.527, 19.674], [5.192, 6.429, 22.293], [6.941, 3.84, 23.384], [5.291, 9.12, 19.484], [6.909, 6.791, 18.062], [3.615, 2.679, 15.496], [5.246, 10.136, 17.724], [3.44, 9.096, 23.388], [6.942, 5.316, 22.001], [1.691, 10.243, 23.81], [0.11, 2.672, 19.682], [5.188, 10.242, 23.811], [1.687, 7.801, 23.763], [8.691, 4.988, 23.817], [5.487, 5.397, 18.67], [3.451, 2.61, 19.716], [6.94, 9.095, 23.391], [4.959, 3.885, 19.845], [1.69, 6.43, 22.293], [6.94, 0.062, 21.996], [3.437, 7.84, 21.808], [8.715, 6.786, 20.176], [1.892, 5.31, 16.309], [2.488, 4.409, 14.987], [0.284, 6.826, 17.905], [6.736, 1.065, 18.229], [8.36, 0.083, 15.912], [3.64, 10.048, 14.621], [2.852, 1.583, 13.178], [1.062, 8.03, 15.509], [6.742, 3.52, 15.43], [6.984, 8.346, 14.458], [5.743, 10.274, 13.138], [8.783, 9.836, 13.699], [5.273, 8.918, 14.49], [7.147, 7.763, 16.338], [8.701, 4.752, 16.935], [7.963, 1.827, 13.755], [7.446, 1.734, 15.666], [1.169, 1.819, 13.591], [2.353, 9.845, 10.457], [10.352, 4.222, 18.531], [5.402, 2.433, 13.337], [4.411, 1.331, 14.305]]}, "structure_after_r2SCAN": {"cell_angstrom": [10.5, 10.5, 29.0], "elements": "O Si Si Si O O O Si O O O Si Si O Si O Si Si Si O Si O O Si O O O Si Si O O O O O Si O O Si O O Si O O O O Si O O Si O O O O Si O Si O O O Si Si O O Si O O O O O O O O O O O O O O O Hf O O O Hf O O O Hf O O Hf O Hf O O O O Hf O O O Hf O O Hf O O Hf Hf Hf O O O Hf O Hf O O O O O Hf Hf Hf Hf O O O Hf Hf O O Hf O O O Hf Hf Hf O Hf O O O O Ti O O O O O O O O O Sr Ti Ti Sr O Ti Ti O O O Ti", "tags": "0011110000011011100100011010011000111010011111001101010011111000110111101221211111121212122121112112222112212112212122121212211112221222112122211111111111111111111111", "positions_angstrom": [[3.377, 3.662, 5.86], [4.443, 4.417, 6.844], [7.237, 6.658, 9.0], [3.336, 2.216, 17.083], [8.802, 2.42, 16.979], [7.506, 9.279, 17.872], [4.053, 10.207, 8.309], [3.452, 9.07, 7.306], [10.32, 10.194, 5.674], [0.429, 7.787, 6.957], [9.6, 4.135, 7.172], [4.243, 6.161, 13.562], [3.782, 0.071, 9.868], [0.727, 4.237, 5.216], [6.03, 4.899, 11.375], [6.985, 6.159, 15.838], [1.269, 8.786, 10.983], [1.226, 7.245, 8.306], [0.24, 4.218, 8.29], [2.738, 5.578, 13.564], [5.361, 7.169, 6.788], [0.87, 9.965, 8.129], [9.397, 2.346, 5.183], [8.783, 9.126, 10.335], [0.748, 1.365, 9.907], [4.699, 8.564, 6.402], [6.902, 1.457, 11.468], [9.644, 3.925, 5.585], [10.428, 0.563, 8.804], [1.799, 8.262, 12.394], [9.053, 10.343, 9.304], [4.219, 6.012, 6.721], [7.773, 5.666, 7.816], [6.551, 6.678, 5.796], [0.867, 2.84, 10.601], [4.924, 3.891, 10.778], [10.284, 3.73, 9.754], [0.819, 9.331, 6.629], [2.147, 4.002, 20.288], [2.749, 7.837, 8.144], [1.814, 3.294, 6.063], [8.337, 7.773, 9.53], [3.83, 1.677, 9.857], [3.61, 9.511, 18.29], [4.796, 5.156, 14.734], [10.753, 8.011, 16.853], [6.019, 4.172, 6.452], [0.948, 5.666, 8.402], [6.299, 10.457, 11.667], [5.086, 10.061, 10.689], [9.992, 1.498, 7.55], [10.152, 9.204, 11.285], [1.41, 1.772, 5.653], [3.789, 3.289, 9.809], [2.364, 9.515, 6.178], [7.235, 5.285, 6.306], [5.226, 5.972, 12.297], [2.294, 3.592, 10.376], [0.903, 7.727, 9.817], [7.032, 2.502, 12.736], [6.002, 4.872, 15.818], [4.112, 3.984, 8.369], [5.928, 7.349, 8.316], [10.37, 1.303, 5.969], [6.804, 5.768, 10.261], [0.512, 2.603, 12.138], [1.483, 3.366, 7.661], [7.595, 9.462, 11.407], [4.232, 7.741, 14.006], [7.168, 4.022, 12.157], [3.783, 6.463, 18.658], [8.346, 4.826, 5.19], [10.723, 1.321, 18.522], [3.735, 5.419, 22.221], [10.734, 0.168, 22.218], [8.966, 1.951, 20.289], [7.234, 7.946, 22.03], [4.462, 1.616, 18.103], [2.828, 3.395, 18.069], [3.758, 8.08, 19.841], [5.585, 6.855, 20.431], [2.096, 1.386, 20.21], [1.285, 3.264, 14.791], [10.735, 3.945, 23.606], [9.131, 9.421, 19.769], [8.983, 2.651, 23.978], [7.456, 4.273, 18.899], [1.984, 1.281, 22.5], [2.314, 1.026, 16.819], [5.483, 7.903, 23.986], [3.735, 3.943, 23.603], [5.86, 0.814, 15.752], [5.486, 1.28, 22.5], [9.27, 7.648, 16.321], [1.841, 6.672, 20.347], [10.761, 9.425, 17.689], [3.733, 2.692, 22.017], [8.961, 0.424, 18.018], [5.411, 1.477, 20.456], [1.988, 5.091, 24.037], [3.734, 0.165, 22.214], [8.984, 6.537, 22.517], [1.984, 2.651, 23.971], [1.849, 9.154, 20.032], [2.214, 9.04, 14.175], [8.985, 10.348, 24.034], [10.735, 5.421, 22.225], [7.43, 8.202, 19.851], [10.733, 9.2, 23.613], [1.834, 10.548, 18.561], [0.92, 0.06, 13.952], [5.484, 2.65, 23.972], [10.727, 2.696, 22.019], [1.974, 5.315, 18.685], [5.485, 5.09, 24.036], [10.661, 7.992, 19.955], [10.725, 7.947, 22.031], [8.982, 7.904, 23.992], [5.498, 8.692, 16.513], [7.233, 2.694, 22.018], [5.199, 4.705, 17.177], [8.984, 1.284, 22.503], [7.06, 2.625, 19.894], [5.486, 6.532, 22.514], [7.236, 3.943, 23.605], [5.619, 9.224, 19.699], [7.172, 6.906, 18.261], [3.833, 2.796, 15.634], [5.544, 10.275, 17.965], [3.734, 9.199, 23.609], [7.236, 5.419, 22.222], [1.986, 10.346, 24.031], [0.402, 2.788, 19.899], [5.483, 10.346, 24.032], [1.982, 7.904, 23.984], [8.986, 5.092, 24.038], [5.776, 5.495, 18.897], [3.77, 2.708, 19.938], [7.234, 9.198, 23.612], [5.265, 3.994, 20.086], [1.984, 6.533, 22.514], [7.235, 0.166, 22.218], [3.732, 7.944, 22.029], [8.996, 6.87, 20.392], [2.105, 5.316, 16.464], [2.66, 4.45, 15.102], [0.594, 6.964, 18.069], [7.085, 1.171, 18.417], [8.603, 0.202, 15.994], [3.764, 10.148, 14.725], [3.05, 1.713, 13.248], [1.284, 8.115, 15.617], [6.946, 3.615, 15.518], [7.174, 8.512, 14.664], [5.832, 10.304, 13.199], [8.979, 9.921, 13.765], [5.459, 9.075, 14.722], [7.377, 7.879, 16.526], [8.978, 4.878, 17.159], [8.136, 1.891, 13.774], [7.686, 1.855, 15.739], [1.356, 1.887, 13.614], [2.427, 9.859, 10.473], [10.655, 4.335, 18.729], [5.574, 2.505, 13.446], [4.577, 1.417, 14.435]]}, "run_times": ["melt and quench of 2 cells with the learned potential PET-MAD, 64 runs (166 atoms): 2,059 to 6,243 s each on 4 vCPUs (AMD EPYC, Intel Xeon).", "r²SCAN relaxation, 128 runs (166 atoms): 95 to 902 s each on 16 vCPUs (AMD EPYC, Intel Xeon).", "HSE06 single point, 4 runs (166 atoms): 474 to 616 s each on 16 vCPUs (AMD EPYC)."]}